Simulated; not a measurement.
{"formula": "NaClO3", "space_group": "P2_13", "property": "the electronic and static permittivities, Born charges and optical vibrations at Γ", "method": {"name": "the dielectric response, starting from the crystal as relaxed in HSE06+D3", "program": "our DFT code", "run_in": "HSE06+D3", "as_run": ["Our DFT code calculated the response to a field and the vibrations at Γ by perturbation theory in HSE06+D3, for the relaxed crystal. The force constants come from a coarser k-mesh than usual, and are corrected by the change that r²SCAN shows between the two."], "by_quantity": ["birefringence: HSE06+D3, of the electrons alone, at long wavelengths; in size", "refractive index: HSE06+D3, of the electrons alone, at long wavelengths"], "in_general": "Perturbation theory gives the electronic permittivity and, except in most magnets, the Born charges. Where it can't take the ground state's functional, another stands in. Harmonic vibrations give the ions' part. Against measurements, r²SCAN's electronic permittivity was typically 5% off (HSE06's 2%), at worst 31% high or 66% low, and the top frequency 3%. Across 120 crystals, r²SCAN's static permittivity was typically 4% off below 20, and 21% above. Our DFT code gives the electrons' response and force constants. A repeat uses VASP. Our own scripts take slopes where runs give only forces or Berry phases, impose symmetry and sum rules, find the modes, and apply Gonze and Lee's formulas."}, "notes": ["Our DFT code calculated the response to a field and the vibrations at Γ by perturbation theory in HSE06+D3, for the relaxed crystal. The force constants come from a coarser k-mesh than usual, and are corrected by the change that r²SCAN shows between the two."], "structure": {"cell": {"a": 6.5}, "sites": [["Na", "4a", 0.0698, 0.0698, 0.0698], ["Cl", "4a", 0.4149, 0.4149, 0.4149], ["O", "12b", -0.001, 0.199, 0.4068]], "relaxed_in": "HSE06+D3", "starting_structure": "a measured one from the Crystallography Open Database"}, "values": {"electronic_permittivity": 2.26, "static_permittivity": 5.0, "refractive_index": 1.504, "birefringence": 0, "lowest_optical_vibration_at_Γ_in_cm⁻¹": 73, "highest_vibration_at_Γ_without_the_longitudinal_shift_in_cm⁻¹": 1047, "highest_vibration_at_Γ_with_the_longitudinal_shift_in_cm⁻¹": 1091}, "notes_on_the_results": {"notes": ["Electronic permittivity ε∞, with the ions held: 2.26. Well below the gap and above the vibrations, the mean gives a refractive index of 1.504.", "Born charges in e, as means over directions: Na +1.15, Cl +2.30 (principal values +1.38, +2.76 and +2.76), O −1.15 (principal values −2.02, −0.76 and −0.68).", "Static permittivity, with the ions free and the cell held: 4.96. Of the 2.70 that the ions add to the mean, 1.00 comes from the vibration at 157 cm⁻¹ (kinetic energy 47% Na and 45% O), 0.51 from that at 83 cm⁻¹ (51% O, 29% Na and 20% Cl) and 0.32 from that at 198 cm⁻¹ (56% Na, 32% O and 12% Cl). The polar vibrations' mean frequency, weighted by what each adds and taken over inverse squares, is 140 cm⁻¹.", "Optical vibrations at Γ, without the longitudinal shift, run from 73 to 1047 cm⁻¹, and number 57. The lowest one's kinetic energy is 49% O, 29% Cl and 22% Na, and the highest one's 63% O and 37% Cl. With the field that a long polar wave brings, the highest frequency in any direction is 1091 cm⁻¹."]}, "run_times": {"this_calculation": ["Our DFT code, HSE06+D3 DFPT Γ-point phonons with their ground state (20 atoms, 3×3×3 k-mesh): 6.5 min on 32 vCPUs (AMD EPYC).", "Our DFT code, r²SCAN DFPT Γ-point phonons with their ground state, 2 runs (20 atoms): 54 s (32 k-points) and 74 s (3×3×3 k-mesh) on 16 vCPUs.", "Our DFT code, HSE06 single point (20 atoms, 3×3×3 k-mesh): 15 s on 16 vCPUs (AMD EPYC).", "Our DFT code, HSE06 DFPT permittivity and Born charges with their ground state (20 atoms, 3×3×3 k-mesh): 94 s on 32 vCPUs (Intel Xeon).", "Together these used 4.9 vCPU-hours."]}}